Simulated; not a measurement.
{"series": "Quadrupole couplings: perfect cells of amorphous In–Ga–Zn oxides with In:Zn = 1:2", "what_changes": "Ga's share of the cations, and the rate of cooling where the members' names differ in it", "about": "These values are gathered from the members' own records, and the series may have further members that aren't given here. A pair of members is compared in the methods that have both. The methods disagree on it if two put it in opposite orders, each by more than any stated margin, and it's otherwise too close to tell if one is within that margin. Signs are counted likewise. A percentage is null where the mean size is within the margin. Agreement between methods doesn't show that they're right.", "quantities": [{"quantity": "the mean over a film of the mean size of ¹¹⁵In's C_Q over a cell's atoms, in MHz", "methods_and_checks": ["Plane-wave PAW DFT in VASP 6.6.1, with the potentials In_d, Ga_d_GW, Zn, O and H, at 450 eV, in a periodic amorphous cell of about 72 metal atoms, made self-consistent at the one k-point (¼, ¼, ¼). Each run begins with a rough one in PBEsol, which in a charged cell gives a BRMIX warning, as it starts from neutral atoms. Every run is a single point at a structure that r²SCAN relaxed in our DFT code, in a cell that a learned potential had quenched. r²SCAN and LAK are meta-GGAs, and HSE06 is a screened hybrid. A quadrupole coupling, as NMR sees it, is C_Q = eQV_zz/h, where V_zz is the largest principal value in size of the electric field gradient at the nucleus, with the atoms at rest and no spin. η is that tensor's asymmetry, from 0 to 1, and near 1 the sign of C_Q means little. Q is 2.85783 for ²H, −25.58 for ¹⁷O, 772 for ¹¹⁵In, 107 for ⁷¹Ga and 122 for ⁶⁷Zn, in mb (Pyykkö, Mol. Phys. 116, 1328, 2018), the last good to 8%. The cores are frozen, so their polarisation is left out. Semicore r²SCAN frees the s and p shells under the metals' d shells, with their _sv_GW potentials at 520 eV. In, Ga and Zn count as bonded to O within 2.65, 2.35 and 2.5 Å, and to H within 2.45, 2.2 and 2.25, and H to O within 1.3. Against PySCF's r²SCAN with all electrons in 11 small molecules, the gradients at In, Ga and Zn were on average 10 to 12% too small with the usual potentials, and 2 to 4% with semicore ones, which free the next s and p shells. With either they were about 4% too small at O, and 3% too large at H. In four cells of amorphous InGaZnO₄, semicore potentials raised In's by 10%, Ga's by 9% and Zn's by 4%. No value here is corrected for that. In five defects' cells with the usual potentials, a cutoff of 600 eV or four k-points moved an element's in r²SCAN by under 1% on average. No larger cell was tried, and no second code has repeated a film. Against seven measured couplings of Zn, Ga and O in crystalline oxides and hydroxides, r²SCAN's median miss was 20%, which misses our bar of 15%, LAK's 20% and HSE06's 18%. r²SCAN's were 20 to 26% too small at three Ga, 43% at the one Zn, and up to 17% too large at three O. With semicore potentials, which we tried afterwards, its median miss was 18%. We found none at In or H, or in a film. The methods share their atoms, so they can agree on a difference that is only the sample's scatter."], "members": [{"member": "In:Ga:Zn = 1:0:2, cooled at 10 K/ps", "note": "Over 7 values, with a standard error of about 5.", "r²SCAN": 189.0, "LAK": 188.0, "HSE06": 200.0, "semicore r²SCAN": 206.0}, {"member": "In:Ga:Zn = 1:1:2, cooled at 30 K/ps", "note": "Over 8 values, with a standard error of about 3.", "r²SCAN": 208.0, "LAK": 206.0, "HSE06": 219.0, "semicore r²SCAN": 227.0}, {"member": "In:Ga:Zn = 1:3:2, cooled at 10 K/ps", "note": "Over 8 values, with a standard error of about 8.", "r²SCAN": 208.0, "LAK": 206.0, "HSE06": 220.0, "semicore r²SCAN": 227.0}], "agreement": {"margin": 11.0, "all methods": {"on_each_member's_sign": {"agree": 3, "disagree": 0}, "on_each_pair's_order": {"agree": 2, "disagree": 0, "too_close_to_tell": 1}}, "LAK against r²SCAN": {"on_each_member's_sign": {"agree": 3, "disagree": 0}, "on_each_pair's_order": {"agree": 2, "disagree": 0, "too_close_to_tell": 1}, "mean_difference": -1.67, "mean_absolute_difference_as_percent_of_the_mean_size": 0.8, "mean_absolute_difference_in_changes_between_members_as_percent_of_their_mean_size": 5.3}, "HSE06 against r²SCAN": {"on_each_member's_sign": {"agree": 3, "disagree": 0}, "on_each_pair's_order": {"agree": 2, "disagree": 0, "too_close_to_tell": 1}, "mean_difference": 11.3, "mean_absolute_difference_as_percent_of_the_mean_size": 5.6, "mean_absolute_difference_in_changes_between_members_as_percent_of_their_mean_size": 5.3}, "semicore r²SCAN against r²SCAN": {"on_each_member's_sign": {"agree": 3, "disagree": 0}, "on_each_pair's_order": {"agree": 2, "disagree": 0, "too_close_to_tell": 1}, "mean_difference": 18.3, "mean_absolute_difference_as_percent_of_the_mean_size": 9.1, "mean_absolute_difference_in_changes_between_members_as_percent_of_their_mean_size": 10.5}}}, {"quantity": "the mean over a film of the mean size of ¹⁷O's C_Q over a cell's atoms, in MHz", "methods_and_checks": ["Plane-wave PAW DFT in VASP 6.6.1, with the potentials In_d, Ga_d_GW, Zn, O and H, at 450 eV, in a periodic amorphous cell of about 72 metal atoms, made self-consistent at the one k-point (¼, ¼, ¼). Each run begins with a rough one in PBEsol, which in a charged cell gives a BRMIX warning, as it starts from neutral atoms. Every run is a single point at a structure that r²SCAN relaxed in our DFT code, in a cell that a learned potential had quenched. r²SCAN and LAK are meta-GGAs, and HSE06 is a screened hybrid. A quadrupole coupling, as NMR sees it, is C_Q = eQV_zz/h, where V_zz is the largest principal value in size of the electric field gradient at the nucleus, with the atoms at rest and no spin. η is that tensor's asymmetry, from 0 to 1, and near 1 the sign of C_Q means little. Q is 2.85783 for ²H, −25.58 for ¹⁷O, 772 for ¹¹⁵In, 107 for ⁷¹Ga and 122 for ⁶⁷Zn, in mb (Pyykkö, Mol. Phys. 116, 1328, 2018), the last good to 8%. The cores are frozen, so their polarisation is left out. Semicore r²SCAN frees the s and p shells under the metals' d shells, with their _sv_GW potentials at 520 eV. In, Ga and Zn count as bonded to O within 2.65, 2.35 and 2.5 Å, and to H within 2.45, 2.2 and 2.25, and H to O within 1.3. Against PySCF's r²SCAN with all electrons in 11 small molecules, the gradients at In, Ga and Zn were on average 10 to 12% too small with the usual potentials, and 2 to 4% with semicore ones, which free the next s and p shells. With either they were about 4% too small at O, and 3% too large at H. In four cells of amorphous InGaZnO₄, semicore potentials raised In's by 10%, Ga's by 9% and Zn's by 4%. No value here is corrected for that. In five defects' cells with the usual potentials, a cutoff of 600 eV or four k-points moved an element's in r²SCAN by under 1% on average. No larger cell was tried, and no second code has repeated a film. Against seven measured couplings of Zn, Ga and O in crystalline oxides and hydroxides, r²SCAN's median miss was 20%, which misses our bar of 15%, LAK's 20% and HSE06's 18%. r²SCAN's were 20 to 26% too small at three Ga, 43% at the one Zn, and up to 17% too large at three O. With semicore potentials, which we tried afterwards, its median miss was 18%. We found none at In or H, or in a film. The methods share their atoms, so they can agree on a difference that is only the sample's scatter."], "members": [{"member": "In:Ga:Zn = 1:0:2, cooled at 10 K/ps", "note": "Over 7 values, with a standard error of about 0.06.", "r²SCAN": 2.54, "LAK": 2.4, "HSE06": 2.66, "semicore r²SCAN": 2.53}, {"member": "In:Ga:Zn = 1:1:2, cooled at 30 K/ps", "note": "Over 8 values, with a standard error of about 0.04.", "r²SCAN": 3.51, "LAK": 3.28, "HSE06": 3.66, "semicore r²SCAN": 3.51}, {"member": "In:Ga:Zn = 1:3:2, cooled at 10 K/ps", "note": "Over 8 values, with a standard error of about 0.05.", "r²SCAN": 4.19, "LAK": 3.92, "HSE06": 4.35, "semicore r²SCAN": 4.2}], "agreement": {"margin": 0.09, "all methods": {"on_each_member's_sign": {"agree": 3, "disagree": 0}, "on_each_pair's_order": {"agree": 3, "disagree": 0}}, "LAK against r²SCAN": {"on_each_member's_sign": {"agree": 3, "disagree": 0}, "on_each_pair's_order": {"agree": 3, "disagree": 0}, "mean_difference": -0.213, "mean_absolute_difference_as_percent_of_the_mean_size": 6.3, "mean_absolute_difference_in_changes_between_members_as_percent_of_their_mean_size": 7.9}, "HSE06 against r²SCAN": {"on_each_member's_sign": {"agree": 3, "disagree": 0}, "on_each_pair's_order": {"agree": 3, "disagree": 0}, "mean_difference": 0.143, "mean_absolute_difference_as_percent_of_the_mean_size": 4.2, "mean_absolute_difference_in_changes_between_members_as_percent_of_their_mean_size": 2.4}, "semicore r²SCAN against r²SCAN": {"on_each_member's_sign": {"agree": 3, "disagree": 0}, "on_each_pair's_order": {"agree": 3, "disagree": 0}, "mean_difference": 0.0, "mean_absolute_difference_as_percent_of_the_mean_size": 0.2, "mean_absolute_difference_in_changes_between_members_as_percent_of_their_mean_size": 1.2}}}, {"quantity": "the mean over a film of the mean size of ⁶⁷Zn's C_Q over a cell's atoms, in MHz", "methods_and_checks": ["Plane-wave PAW DFT in VASP 6.6.1, with the potentials In_d, Ga_d_GW, Zn, O and H, at 450 eV, in a periodic amorphous cell of about 72 metal atoms, made self-consistent at the one k-point (¼, ¼, ¼). Each run begins with a rough one in PBEsol, which in a charged cell gives a BRMIX warning, as it starts from neutral atoms. Every run is a single point at a structure that r²SCAN relaxed in our DFT code, in a cell that a learned potential had quenched. r²SCAN and LAK are meta-GGAs, and HSE06 is a screened hybrid. A quadrupole coupling, as NMR sees it, is C_Q = eQV_zz/h, where V_zz is the largest principal value in size of the electric field gradient at the nucleus, with the atoms at rest and no spin. η is that tensor's asymmetry, from 0 to 1, and near 1 the sign of C_Q means little. Q is 2.85783 for ²H, −25.58 for ¹⁷O, 772 for ¹¹⁵In, 107 for ⁷¹Ga and 122 for ⁶⁷Zn, in mb (Pyykkö, Mol. Phys. 116, 1328, 2018), the last good to 8%. The cores are frozen, so their polarisation is left out. Semicore r²SCAN frees the s and p shells under the metals' d shells, with their _sv_GW potentials at 520 eV. In, Ga and Zn count as bonded to O within 2.65, 2.35 and 2.5 Å, and to H within 2.45, 2.2 and 2.25, and H to O within 1.3. Against PySCF's r²SCAN with all electrons in 11 small molecules, the gradients at In, Ga and Zn were on average 10 to 12% too small with the usual potentials, and 2 to 4% with semicore ones, which free the next s and p shells. With either they were about 4% too small at O, and 3% too large at H. In four cells of amorphous InGaZnO₄, semicore potentials raised In's by 10%, Ga's by 9% and Zn's by 4%. No value here is corrected for that. In five defects' cells with the usual potentials, a cutoff of 600 eV or four k-points moved an element's in r²SCAN by under 1% on average. No larger cell was tried, and no second code has repeated a film. Against seven measured couplings of Zn, Ga and O in crystalline oxides and hydroxides, r²SCAN's median miss was 20%, which misses our bar of 15%, LAK's 20% and HSE06's 18%. r²SCAN's were 20 to 26% too small at three Ga, 43% at the one Zn, and up to 17% too large at three O. With semicore potentials, which we tried afterwards, its median miss was 18%. We found none at In or H, or in a film. The methods share their atoms, so they can agree on a difference that is only the sample's scatter."], "members": [{"member": "In:Ga:Zn = 1:0:2, cooled at 10 K/ps", "note": "Over 7 values, with a standard error of about 0.4.", "r²SCAN": 20.3, "LAK": 20.7, "HSE06": 20.9, "semicore r²SCAN": 21.0}, {"member": "In:Ga:Zn = 1:1:2, cooled at 30 K/ps", "note": "Over 8 values, with a standard error of about 0.5.", "r²SCAN": 22.4, "LAK": 22.8, "HSE06": 23.0, "semicore r²SCAN": 23.2}, {"member": "In:Ga:Zn = 1:3:2, cooled at 10 K/ps", "note": "Over 8 values, with a standard error of about 0.4.", "r²SCAN": 21.7, "LAK": 22.1, "HSE06": 22.3, "semicore r²SCAN": 22.5}], "agreement": {"margin": 0.7, "all methods": {"on_each_member's_sign": {"agree": 3, "disagree": 0}, "on_each_pair's_order": {"agree": 2, "disagree": 0, "too_close_to_tell": 1}}, "LAK against r²SCAN": {"on_each_member's_sign": {"agree": 3, "disagree": 0}, "on_each_pair's_order": {"agree": 2, "disagree": 0, "too_close_to_tell": 1}, "mean_difference": 0.4, "mean_absolute_difference_as_percent_of_the_mean_size": 1.9, "mean_absolute_difference_in_changes_between_members_as_percent_of_their_mean_size": 0.0}, "HSE06 against r²SCAN": {"on_each_member's_sign": {"agree": 3, "disagree": 0}, "on_each_pair's_order": {"agree": 2, "disagree": 0, "too_close_to_tell": 1}, "mean_difference": 0.6, "mean_absolute_difference_as_percent_of_the_mean_size": 2.8, "mean_absolute_difference_in_changes_between_members_as_percent_of_their_mean_size": 0.0}, "semicore r²SCAN against r²SCAN": {"on_each_member's_sign": {"agree": 3, "disagree": 0}, "on_each_pair's_order": {"agree": 2, "disagree": 0, "too_close_to_tell": 1}, "mean_difference": 0.767, "mean_absolute_difference_as_percent_of_the_mean_size": 3.6, "mean_absolute_difference_in_changes_between_members_as_percent_of_their_mean_size": 4.8}}}, {"quantity": "the mean over a film of the mean size of ⁷¹Ga's C_Q over a cell's atoms, in MHz", "methods_and_checks": ["Plane-wave PAW DFT in VASP 6.6.1, with the potentials In_d, Ga_d_GW, Zn, O and H, at 450 eV, in a periodic amorphous cell of about 72 metal atoms, made self-consistent at the one k-point (¼, ¼, ¼). Each run begins with a rough one in PBEsol, which in a charged cell gives a BRMIX warning, as it starts from neutral atoms. Every run is a single point at a structure that r²SCAN relaxed in our DFT code, in a cell that a learned potential had quenched. r²SCAN and LAK are meta-GGAs, and HSE06 is a screened hybrid. A quadrupole coupling, as NMR sees it, is C_Q = eQV_zz/h, where V_zz is the largest principal value in size of the electric field gradient at the nucleus, with the atoms at rest and no spin. η is that tensor's asymmetry, from 0 to 1, and near 1 the sign of C_Q means little. Q is 2.85783 for ²H, −25.58 for ¹⁷O, 772 for ¹¹⁵In, 107 for ⁷¹Ga and 122 for ⁶⁷Zn, in mb (Pyykkö, Mol. Phys. 116, 1328, 2018), the last good to 8%. The cores are frozen, so their polarisation is left out. Semicore r²SCAN frees the s and p shells under the metals' d shells, with their _sv_GW potentials at 520 eV. In, Ga and Zn count as bonded to O within 2.65, 2.35 and 2.5 Å, and to H within 2.45, 2.2 and 2.25, and H to O within 1.3. Against PySCF's r²SCAN with all electrons in 11 small molecules, the gradients at In, Ga and Zn were on average 10 to 12% too small with the usual potentials, and 2 to 4% with semicore ones, which free the next s and p shells. With either they were about 4% too small at O, and 3% too large at H. In four cells of amorphous InGaZnO₄, semicore potentials raised In's by 10%, Ga's by 9% and Zn's by 4%. No value here is corrected for that. In five defects' cells with the usual potentials, a cutoff of 600 eV or four k-points moved an element's in r²SCAN by under 1% on average. No larger cell was tried, and no second code has repeated a film. Against seven measured couplings of Zn, Ga and O in crystalline oxides and hydroxides, r²SCAN's median miss was 20%, which misses our bar of 15%, LAK's 20% and HSE06's 18%. r²SCAN's were 20 to 26% too small at three Ga, 43% at the one Zn, and up to 17% too large at three O. With semicore potentials, which we tried afterwards, its median miss was 18%. We found none at In or H, or in a film. The methods share their atoms, so they can agree on a difference that is only the sample's scatter."], "members": [{"member": "In:Ga:Zn = 1:1:2, cooled at 30 K/ps", "note": "Over 8 values, with a standard error of about 0.5.", "r²SCAN": 15.4, "LAK": 15.4, "HSE06": 16.0, "semicore r²SCAN": 16.8}, {"member": "In:Ga:Zn = 1:3:2, cooled at 10 K/ps", "note": "Over 8 values, with a standard error of about 0.4.", "r²SCAN": 16.1, "LAK": 16.1, "HSE06": 16.7, "semicore r²SCAN": 17.5}], "agreement": {"margin": 0.7, "all methods": {"on_each_member's_sign": {"agree": 2, "disagree": 0}, "on_each_pair's_order": {"agree": 0, "disagree": 0, "too_close_to_tell": 1}}, "LAK against r²SCAN": {"on_each_member's_sign": {"agree": 2, "disagree": 0}, "on_each_pair's_order": {"agree": 0, "disagree": 0, "too_close_to_tell": 1}, "mean_difference": 0.0, "mean_absolute_difference_as_percent_of_the_mean_size": 0.0, "mean_absolute_difference_in_changes_between_members_as_percent_of_their_mean_size": 0.0}, "HSE06 against r²SCAN": {"on_each_member's_sign": {"agree": 2, "disagree": 0}, "on_each_pair's_order": {"agree": 0, "disagree": 0, "too_close_to_tell": 1}, "mean_difference": 0.6, "mean_absolute_difference_as_percent_of_the_mean_size": 3.8, "mean_absolute_difference_in_changes_between_members_as_percent_of_their_mean_size": 0.0}, "semicore r²SCAN against r²SCAN": {"on_each_member's_sign": {"agree": 2, "disagree": 0}, "on_each_pair's_order": {"agree": 0, "disagree": 0, "too_close_to_tell": 1}, "mean_difference": 1.4, "mean_absolute_difference_as_percent_of_the_mean_size": 8.9, "mean_absolute_difference_in_changes_between_members_as_percent_of_their_mean_size": 0.0}}}]}